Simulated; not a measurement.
{"formula": "YbNiIn2", "space_group": "Cmcm", "property": "orbital make-up of the electronic states", "method": {"name": "r²SCAN, with Löwdin's projections of the states", "program": "our DFT code", "known_error": "In our tests on 61 crystals, our DFT code and VASP agreed within 0.05 eV on a centre and 1 point on a share nine times in ten, but another choice of orbitals often changes a share by 10 to 60% of itself, and typically moves a centre by 0.1 eV, or by 0.3 for an early metal's d and 0.7 for a metal's p."}, "notes": ["Our DFT code projects the states on free atoms' orbitals, made orthogonal by Löwdin's method, and our own script averages over energy, so counts and shares are approximate.", "A shell's centre is the mean energy of the middle 80% of its filled states, over all its element's atoms, and its marks are the means around their 10% and 90% points. Its count includes its share of the bonds, so a formally empty shell has one too.", "Energies are from the Fermi level, and states are counted down to −12 eV, or −17 for Yb 5d, In 5s and In 5p. A shell may have gaps between its marks, so its centre is a mean and needn't be a level. Weight in a distant band can pull a mark far out, and the centre too.", "Densities of states are of both spins, and are converged to about 5%, except beside narrow peaks and in dips. Those at the Fermi level are averaged over about 0.1 eV, so beside a steep edge they take in its tail.", "The rest of the states lies in shells that aren't named, such as most elements' outer s, or in no orbital, as between the atoms. Most metals' empty p shells aren't projected on, so their neighbours' counts and shares take in part of that weight.", "The d shell of Yb is wide enough to take in part of the neighbours' states, so its weight in the filled states and at the Fermi level can be too high.", "These states are calculated without spin–orbit coupling, which would split In 5p and Yb 4f.", "The remaining notes are on the crystal's structure and ground state.", "r²SCAN binds trivalent Yb too weakly, by about 0.6 eV for each Yb atom beyond its usual error, and divalent YbCl₂ by 0.4, in our tests against measurement. It also puts Yb's filled 4f levels too high, which narrows the gap of a compound of divalent Yb or closes it."], "values": {"filled_shells": {"Yb 5d": {"electrons_per_atom": 1.9, "centre_eV": -3.24, "lower_mark_eV": -7.3, "upper_mark_eV": -0.5}, "Yb 4f": {"electrons_per_atom": 13.7, "centre_eV": -0.27, "lower_mark_eV": -0.4, "upper_mark_eV": -0.2}, "Ni 3d": {"electrons_per_atom": 8.9, "centre_eV": -1.64, "lower_mark_eV": -2.5, "upper_mark_eV": -0.9}, "In 5s": {"electrons_per_atom": 1.0, "centre_eV": -5.98, "lower_mark_eV": -8.5, "upper_mark_eV": -2.2}, "In 5p": {"electrons_per_atom": 2.2, "centre_eV": -2.89, "lower_mark_eV": -6.7, "upper_mark_eV": -0.6}}, "states_at_the_fermi_level_per_eV_per_atom": 0.86, "mean_states_per_eV_per_atom_in_ranges_from_the_fermi_level": {"−1.5 to 0 eV": 3.11, "−0.3 to 0 eV": null, "0 to 0.3 eV": 0.56, "0 to 1.5 eV": 0.39}, "shares_at_the_fermi_level_percent": {"Yb 4f": 48, "In 5p": 23, "Yb 5d": 12, "Ni 3d": 12, "In 5s": 2, "the rest": 4}, "states_at_the_fermi_level_per_eV_per_atom_of_its_element": {"Yb 5d": 0.41, "Yb 4f": 1.64, "Ni 3d": 0.41, "In 5s": 0.042, "In 5p": 0.39}}, "structure": {"cell": {"a": 4.273, "b": 10.281, "c": 7.546}, "sites": [["Yb", "4c", 0, 0.0625, 0.25], ["Ni", "4c", 0, 0.7815, 0.25], ["In", "8f", 0, 0.352, 0.0517]], "relaxed_in": "r²SCAN", "starting_structure": "a measured one from the Crystallography Open Database"}, "ground_state": {"method": "r²SCAN", "program": "our DFT code", "energy_above_hull_meV_per_atom": 0, "magnetic_order": "none"}, "notes_on_the_results": {"notes": ["No value is given for the mean density of states from −0.3 to 0 eV, since the k-mesh may be too coarse for it.", "Within 1.5 eV of the Fermi level the density of states, per eV and atom and averaged over about 0.1 eV, is highest (15.81) at −0.25 eV. It stays above half of that from −0.38 to −0.18 eV. Within 1.5 eV of the Fermi level it is lowest (0.24) at +0.90 eV.", "The remaining notes are on the crystal's structure and ground state.", "One structure of this formula that might lie lower, YbNiIn₂ (a second form in space group Cmcm, with 40 atoms in its primitive cell), went uncalculated, so the energy above the hull may be too low."]}, "run_times": {"this_property": ["Our DFT code, r²SCAN single point with density of states (8 atoms, 405 k-points, 2,601-point k-mesh for the density of states): 29 s on 16 vCPUs (AMD EPYC)."]}}